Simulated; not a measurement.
{"formula": "Tl4SrMn3F12", "space_group": "Im-3m", "property": "band gap", "method": {"name": "HSE06, without phonons or spin–orbit coupling, but for the values that name the coupling", "program": "dft", "known_error": "In our tests on 44 magnetic insulators of 3d metals, HSE06 missed the measured gap, mostly an edge of absorption, by 0.7 eV on average, and was usually too wide."}, "notes": ["Whether the gap is direct is left open, since the calculated cell is nearly 8 copies of a smaller one, whose bands it folds together.", "Excitations within a partly filled d shell can absorb light far below this gap.", "That is with the moments along c, and is only an estimate, since a magnet's band edges may be other states in the two methods.", "The remaining notes are on the crystal's structure and ground state.", "r²SCAN+U can choose the wrong magnetic order, or give one to a crystal that really has none."], "caution": "The crystal's structure or ground state is in some doubt; see the notes after the results.", "structure": {"cell": {"a": 8.719}, "sites": [["Tl", "8c", 0.25, 0.25, 0.25], ["Sr", "2a", 0, 0, 0], ["Mn", "6b", 0, 0.5, 0.5], ["F", "12d", 0.25, 0, 0.5], ["F", "12e", 0.2666, 0, 0]], "relaxed_in": "r²SCAN+U (U = 1.7 eV on Mn)", "starting_structure": "a calculated one from the Alexandria database"}, "values": {"band_gap_eV": 3.6, "gap_type": null, "least_direct_gap_eV": null, "band_gap_with_spin_orbit_eV": 3.38, "sizes_of_the_largest_moments_within_atomic_spheres_μB": {"Mn": 4.18}}, "ground_state": {"method": "r²SCAN+U", "program": "dft", "energy_above_hull_meV_per_atom": 44, "band_gap_eV": 2.61, "band_gap_with_spin_orbit_eV": 2.39, "magnetic_order": "antiferromagnetic"}, "notes_on_the_results": {"notes": ["The gap with spin–orbit coupling is HSE06's, less the 0.22 eV that the coupling takes from the gap in r²SCAN+U on this structure.", "The remaining notes are on the crystal's structure and ground state.", "The ground state's band edges weren't searched for again with spin–orbit coupling, so its gap with that may be too wide."]}, "run_times": {"this_property": ["HSE06 single point (40 atoms, 2×2×2 k-mesh, spin-polarised): 6.1 min on 16 vCPUs (AMD EPYC)."]}}